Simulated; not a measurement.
{"formula": "Ba2NiTaO6", "space_group": "Fm-3m", "property": "plasma frequency and Fermi velocity", "method": {"name": "r²SCAN+U (U = 2.4 eV on Ni)", "program": "The DFT code and BoltzTraP2 26.3.1", "known_error": "In our tests on 28 metals, its plasma frequencies missed the measured ones by 13% in the median and were mostly too high, most of all in the magnets Fe and FeSn, at 1.7 and 2.6 times the measured."}, "notes": ["BoltzTraP2 interpolated the bands from 364 irreducible k-points. The sums over the Fermi surface are at 300 K, without spin–orbit coupling. The plasma frequency is Drude's, unscreened. All electrons are taken to have one mean free path λ, which isn't calculated. Correlations that make electrons heavier are left out.", "These figures depend on the U, and this method can leave a real Mott insulator metallic.", "These are the figures of the magnetic order that is given, and can change much with that order.", "The remaining notes are on the crystal's structure and ground state.", "r²SCAN+U can choose the wrong magnetic order, or give one to a crystal that really has none."], "caution": "The crystal's structure or ground state is in some doubt; see the notes after the results.", "structure": {"cell": {"a": 8.065}, "sites": [["Ba", "8c", 0.25, 0.25, 0.25], ["Ni", "4a", 0, 0, 0], ["Ta", "4b", 0.5, 0.5, 0.5], ["O", "24e", 0.2534, 0, 0]], "relaxed_in": "r²SCAN+U (U = 2.4 eV on Ni)", "starting_structure": "a calculated one from the Alexandria database"}, "values": {"plasma_frequency_eV": 2.64, "rms_fermi_velocity_1e5_m_per_s": 4.71, "resistivity_times_mean_free_path_1e-16_ohm_m2": 34.8, "spin_polarisation_of_current_percent": 100}, "ground_state": {"method": "r²SCAN+U", "program": "dft", "energy_above_hull_meV_per_atom": 68, "magnetic_order": "ferromagnetic"}, "notes_on_the_results": {"notes": ["The mean plasma frequency is 2.64 eV for the majority spin and 0.01 eV for the minority spin, which add in squares. In these sums the two spins have 0.16 and 0.00 states per eV and atom. With one relaxation time, the current's spin polarisation is 100%, in favour of the majority spin.", "The remaining notes are on the crystal's structure and ground state.", "The crystal comes out as a metal with its U, which suits insulators: a U favours moments, and an order of charges or orbitals that would open a gap can be missed."]}, "run_times": {"this_property": ["r²SCAN+U single point with band energies (10 atoms, 9×9×9 k-mesh, bands at 29 k-points, spin-polarised): 33 s on 4 vCPUs (Intel Xeon).", "r²SCAN+U single point with band energies, 6 runs (10 atoms, 9×9×9 k-mesh, spin-polarised): from 16 s (bands at 72 k-points) to 41 s (bands at 320 k-points) on 16 vCPUs (Intel Xeon), summing to 2.7 min.", "BoltzTraP2, band interpolation and Boltzmann transport, 4 runs (10 atoms, 12 bands): from 5 s (72 irreducible k-points) to 9 s (364 irreducible k-points) on 4 vCPUs (AMD EPYC), summing to 27 s.", "Together these used 47 vCPU-minutes."]}}